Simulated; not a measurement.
{"material": "Ge/In₀.₃₁₂₅Al₀.₆₈₇₅P on Ge(110)", "family": "junctions between semiconductors of different families", "design": {"substrate": "Ge", "face": "110", "first": "Ge", "second": "In0.3125Al0.6875P"}, "junction": "Ge/In₀.₃₁₂₅Al₀.₆₈₇₅P on Ge(110)", "substrate": "Ge", "face": "110", "method": "VASP. Each layer is strained to the substrate's lattice and relaxed in r²SCAN+rVV10. Its band edges are HSE06's, plus the shift that spin–orbit coupling gives the valence edge in r²SCAN. A superlattice of the two, relaxed in r²SCAN, lines them up. An alloy's conduction edge is the centre of its lowest unfolded valley. Its valence edge comes from the centre of its cell's three top levels, split again by the standard three-band formula, with its parents' calculated splitting under this strain and the cell's own strength of spin–orbit coupling.", "check_against_measurements": {"summary": "Against 14 measured junctions between families, the barrier for holes missed by 0.38 eV on average and by up to 0.75. Ten have germanium or its tin alloy as one side, six of them from one laboratory, and all ten steps came out too large in size. Only two join a III–V to a II–VI, and both came out about 0.2 eV too small. The other two, with silicon and copper chloride, came out 0.6 eV too small, and silicon-rich layers were left out of these rules after that was seen. Ten were measured on (001), where the offset depends on the interface's make-up, and all were calculated on (110). Barriers for electrons missed by 0.34 on average, their changes were no better than predicting none, and the gaps weren't scored.", "properties": {"barrier for holes": {"bar": "missed, with values 0.38 eV off on average against a bar of 0.34, though its error in a change is 0.17 where predicting no change has 0.49", "least_change_taken_as_resolved": "0.65 eV"}}, "failed": {"barrier for electrons": "an error in a change of 0.34 eV, against a bar of 0.17 and 0.33 for predicting no change"}}, "limits": "The atoms are at rest and the interfaces abrupt. Each layer is taken as coherent and uniform, whether or not it could be grown so. This method's gaps are mostly too small, by up to about 0.3 eV in cubic III–V compounds, 0.5 in cubic II–VI ones and 0.9 in ZnO, so it can close a narrow gap that is really open. Real interfaces between families mix and dope each other, which is left out. Against the centre of the top levels in cells of 256 atoms, in r²SCAN without spin–orbit coupling, an alloy's valence edge was mostly within 0.04 eV, but up to 0.12 too low in alloys of very unlike anions, whose highest, partly localised level lay up to 0.18 above it. The small cell also mixes the valleys, so the conduction edge can lie 0.3 eV above the cell's lowest level, and is then uncertain by about 0.1.", "definition": "A barrier is the step in energy that a carrier meets in passing from the first layer into the second, as the mean of the superlattice's two interfaces. For electrons it is the second layer's conduction edge less the first's, and for holes the first layer's valence edge less the second's.", "barriers_eV": {"HSE06": {"electrons": 0.031, "holes": 1.339}, "HSE06 with spin–orbit coupling": {"electrons": 0.031, "holes": 1.426}}, "alignment_as_calculated": "of type I, with both carriers in the first layer, though its smaller barrier is near enough to zero for the method's error to change the type", "first_layer": {"material": "Ge", "cell": "four atoms", "unstrained_a_by_Vegards_law_A": 5.65, "mean_strain_in_plane_percent": 0.0, "strain_along_growth_axis_percent": -0.0, "mean_tensile_stress_in_plane_GPa": -0.1, "mean_bond_lengths_A": {"Ge–Ge": 2.447}, "band_gap_eV": {"HSE06": 0.812, "HSE06 with spin–orbit coupling": 0.716}, "HSE06_valleys_above_conduction_edge_eV": {"L": [-0.0, -0.0, 0.0, 0.0], "Γ": [0.09], "Δ": [0.24, 0.24, 0.24], "X": [0.44, 0.44, 0.44]}, "r2SCAN_splitting_of_top_two_valence_bands_eV": 0.0, "structure_before_relaxing": {"cell_A": [[3.995, 0.0, 0.0], [0.0, 5.65, 0.0], [0.0, 0.0, 3.995]], "symbols": ["Ge", "Ge", "Ge", "Ge"], "positions_A": [[0.0, 0.0, 0.999], [0.0, 1.412, 2.996], [1.998, 2.825, 2.996], [1.998, 4.238, 0.999]]}, "structure_after_relaxing": {"cell_A": [[3.995, 0.0, 0.0], [0.0, 5.65, 0.0], [0.0, 0.0, 3.995]], "symbols": ["Ge", "Ge", "Ge", "Ge"], "positions_A": [[0.0, 0.0, 0.999], [0.0, 1.412, 2.996], [1.998, 2.825, 2.996], [1.998, 4.238, 0.999]]}}, "second_layer": {"material": "In0.3125Al0.6875P", "cell": "one special quasirandom structure of 32 atoms", "unstrained_a_by_Vegards_law_A": 5.595, "mean_strain_in_plane_percent": 0.98, "strain_along_growth_axis_percent": -0.75, "mean_tensile_stress_in_plane_GPa": 1.8, "mean_bond_lengths_A": {"Al–P": 2.39, "In–P": 2.532}, "band_gap_eV": {"HSE06": 2.181, "HSE06 with spin–orbit coupling": 2.173}, "HSE06_valleys_above_conduction_edge_eV": {"X": [0.03, 0.03, 0.0], "Δ": [0.15, 0.15, 0.12], "L": [0.69, 0.66, 0.82, 0.8], "Γ": [0.73]}, "splitting_of_top_two_valence_bands_from_its_parents_under_this_strain_eV": 0.093, "small_cells_own_highest_level_above_the_valence_edge_eV": 0.037, "structure_before_relaxing": {"cell_A": [[7.99, 0.0, 0.0], [0.0, 11.3, 0.0], [0.0, 0.0, 7.866]], "symbols": ["In", "P", "Al", "P", "In", "P", "In", "P", "Al", "P", "In", "P", "Al", "P", "Al", "P", "In", "P", "Al", "P", "Al", "P", "Al", "P", "Al", "P", "Al", "P", "Al", "P", "Al", "P"], "positions_A": [[0.0, 0.0, 0.983], [0.0, 1.412, 2.95], [1.998, 2.825, 2.95], [1.998, 4.238, 0.983], [0.0, 0.0, 4.916], [0.0, 1.412, 6.883], [1.998, 2.825, 6.883], [1.998, 4.238, 4.916], [0.0, 5.65, 0.983], [0.0, 7.062, 2.95], [1.998, 8.475, 2.95], [1.998, 9.888, 0.983], [0.0, 5.65, 4.916], [0.0, 7.062, 6.883], [1.998, 8.475, 6.883], [1.998, 9.888, 4.916], [3.995, 0.0, 0.983], [3.995, 1.412, 2.95], [5.993, 2.825, 2.95], [5.993, 4.238, 0.983], [3.995, 0.0, 4.916], [3.995, 1.412, 6.883], [5.993, 2.825, 6.883], [5.993, 4.238, 4.916], [3.995, 5.65, 0.983], [3.995, 7.062, 2.95], [5.993, 8.475, 2.95], [5.993, 9.888, 0.983], [3.995, 5.65, 4.916], [3.995, 7.062, 6.883], [5.993, 8.475, 6.883], [5.993, 9.888, 4.916]]}, "structure_after_relaxing": {"cell_A": [[7.99, 0.0, 0.0], [0.0, 11.3, 0.0], [0.0, 0.0, 7.853]], "symbols": ["In", "P", "Al", "P", "In", "P", "In", "P", "Al", "P", "In", "P", "Al", "P", "Al", "P", "In", "P", "Al", "P", "Al", "P", "Al", "P", "Al", "P", "Al", "P", "Al", "P", "Al", "P"], "positions_A": [[-0.036, -0.01, 0.992], [0.004, 1.603, 2.947], [2.014, 2.904, 2.96], [2.006, 4.359, 1.076], [-0.032, -0.013, 4.9], [-0.107, 1.532, 6.873], [2.02, 2.893, 6.858], [2.0, 4.38, 4.813], [-0.032, 5.645, 0.978], [-0.11, 6.978, 2.956], [2.012, 8.385, 2.966], [1.995, 9.802, 0.886], [-0.03, 5.644, 4.911], [0.0, 7.043, 6.857], [2.013, 8.401, 6.85], [2.098, 9.895, 5.003], [4.029, -0.009, 0.99], [3.996, 1.512, 3.042], [5.978, 2.893, 2.961], [5.978, 4.25, 0.97], [4.027, -0.003, 4.904], [4.109, 1.44, 6.775], [5.976, 2.891, 6.858], [5.991, 4.27, 4.921], [4.022, 5.641, 0.978], [4.107, 6.955, 2.946], [5.977, 8.39, 2.962], [5.992, 9.691, 0.992], [4.025, 5.643, 4.911], [3.994, 7.021, 6.869], [5.977, 8.389, 6.853], [5.892, 9.784, 4.896]]}}, "superlattice_before_relaxing": {"cell_A": [[7.99, 0.0, 0.0], [0.0, 11.3, 0.0], [0.0, 0.0, 31.687]], "symbols": ["Ge", "Ge", "Ge", "Ge", "Ge", "Ge", "Ge", "Ge", "Ge", "Ge", "Ge", "Ge", "Ge", "Ge", "Ge", "Ge", "Ge", "Ge", "Ge", "Ge", "Ge", "Ge", "Ge", "Ge", "Ge", "Ge", "Ge", "Ge", "Ge", "Ge", "Ge", "Ge", "Ge", "Ge", "Ge", "Ge", "Ge", "Ge", "Ge", "Ge", "Ge", "Ge", "Ge", "Ge", "Ge", "Ge", "Ge", "Ge", "Ge", "Ge", "Ge", "Ge", "Ge", "Ge", "Ge", "Ge", "Ge", "Ge", "Ge", "Ge", "Ge", "Ge", "Ge", "Ge", "In", "P", "Al", "P", "In", "P", "In", "P", "Al", "P", "In", "P", "Al", "P", "Al", "P", "In", "P", "Al", "P", "Al", "P", "Al", "P", "Al", "P", "Al", "P", "Al", "P", "Al", "P", "In", "P", "Al", "P", "In", "P", "In", "P", "Al", "P", "In", "P", "Al", "P", "Al", "P", "In", "P", "Al", "P", "Al", "P", "Al", "P", "Al", "P", "Al", "P", "Al", "P", "Al", "P"], "positions_A": [[7.99, 0.0, 0.999], [7.99, 1.412, 2.996], [1.998, 2.825, 2.996], [1.998, 4.238, 0.999], [7.99, 0.0, 4.994], [7.99, 1.412, 6.992], [1.998, 2.825, 6.992], [1.998, 4.238, 4.994], [7.99, 0.0, 8.989], [7.99, 1.412, 10.987], [1.998, 2.825, 10.987], [1.998, 4.238, 8.989], [7.99, 0.0, 12.984], [7.99, 1.412, 14.982], [1.998, 2.825, 14.982], [1.998, 4.238, 12.984], [7.99, 5.65, 0.999], [7.99, 7.062, 2.996], [1.998, 8.475, 2.996], [1.998, 9.888, 0.999], [7.99, 5.65, 4.994], [7.99, 7.062, 6.992], [1.998, 8.475, 6.992], [1.998, 9.888, 4.994], [7.99, 5.65, 8.989], [7.99, 7.062, 10.987], [1.998, 8.475, 10.987], [1.998, 9.888, 8.989], [7.99, 5.65, 12.984], [7.99, 7.062, 14.982], [1.998, 8.475, 14.982], [1.998, 9.888, 12.984], [3.995, 0.0, 0.999], [3.995, 1.412, 2.996], [5.993, 2.825, 2.996], [5.993, 4.238, 0.999], [3.995, 0.0, 4.994], [3.995, 1.412, 6.992], [5.993, 2.825, 6.992], [5.993, 4.238, 4.994], [3.995, 0.0, 8.989], [3.995, 1.412, 10.987], [5.993, 2.825, 10.987], [5.993, 4.238, 8.989], [3.995, 0.0, 12.984], [3.995, 1.412, 14.982], [5.993, 2.825, 14.982], [5.993, 4.238, 12.984], [3.995, 5.65, 0.999], [3.995, 7.062, 2.996], [5.993, 8.475, 2.996], [5.993, 9.888, 0.999], [3.995, 5.65, 4.994], [3.995, 7.062, 6.992], [5.993, 8.475, 6.992], [5.993, 9.888, 4.994], [3.995, 5.65, 8.989], [3.995, 7.062, 10.987], [5.993, 8.475, 10.987], [5.993, 9.888, 8.989], [3.995, 5.65, 12.984], [3.995, 7.062, 14.982], [5.993, 8.475, 14.982], [5.993, 9.888, 12.984], [7.954, 11.29, 16.973], [0.004, 1.603, 18.928], [2.014, 2.904, 18.94], [2.006, 4.359, 17.057], [7.959, 11.287, 20.881], [7.883, 1.532, 22.854], [2.02, 2.893, 22.839], [2.0, 4.38, 20.793], [7.958, 5.645, 16.958], [7.88, 6.978, 18.936], [2.012, 8.385, 18.947], [1.995, 9.802, 16.867], [7.96, 5.644, 20.891], [0.0, 7.043, 22.838], [2.013, 8.401, 22.831], [2.098, 9.895, 20.984], [4.029, 11.291, 16.97], [3.996, 1.512, 19.023], [5.978, 2.893, 18.941], [5.978, 4.25, 16.951], [4.027, 11.297, 20.884], [4.109, 1.44, 22.756], [5.976, 2.891, 22.839], [5.991, 4.27, 20.902], [4.022, 5.641, 16.958], [4.107, 6.955, 18.927], [5.977, 8.39, 18.943], [5.992, 9.691, 16.972], [4.025, 5.643, 20.892], [3.994, 7.021, 22.849], [5.977, 8.389, 22.833], [5.892, 9.784, 20.876], [7.954, 11.29, 24.826], [0.004, 1.603, 26.781], [2.014, 2.904, 26.794], [2.006, 4.359, 24.91], [7.959, 11.287, 28.734], [7.883, 1.532, 30.707], [2.02, 2.893, 30.692], [2.0, 4.38, 28.647], [7.958, 5.645, 24.812], [7.88, 6.978, 26.79], [2.012, 8.385, 26.8], [1.995, 9.802, 24.72], [7.96, 5.644, 28.745], [0.0, 7.043, 30.691], [2.013, 8.401, 30.684], [2.098, 9.895, 28.837], [4.029, 11.291, 24.824], [3.996, 1.512, 26.876], [5.978, 2.893, 26.795], [5.978, 4.25, 24.804], [4.027, 11.297, 28.738], [4.109, 1.44, 30.609], [5.976, 2.891, 30.692], [5.991, 4.27, 28.755], [4.022, 5.641, 24.812], [4.107, 6.955, 26.78], [5.977, 8.39, 26.796], [5.992, 9.691, 24.825], [4.025, 5.643, 28.745], [3.994, 7.021, 30.703], [5.977, 8.389, 30.686], [5.892, 9.784, 28.73]]}, "superlattice_after_relaxing": {"cell_A": [[7.99, 0.0, 0.0], [0.0, 11.3, 0.0], [0.0, 0.0, 31.687]], "symbols": ["Ge", "Ge", "Ge", "Ge", "Ge", "Ge", "Ge", "Ge", "Ge", "Ge", "Ge", "Ge", "Ge", "Ge", "Ge", "Ge", "Ge", "Ge", "Ge", "Ge", "Ge", "Ge", "Ge", "Ge", "Ge", "Ge", "Ge", "Ge", "Ge", "Ge", "Ge", "Ge", "Ge", "Ge", "Ge", "Ge", "Ge", "Ge", "Ge", "Ge", "Ge", "Ge", "Ge", "Ge", "Ge", "Ge", "Ge", "Ge", "Ge", "Ge", "Ge", "Ge", "Ge", "Ge", "Ge", "Ge", "Ge", "Ge", "Ge", "Ge", "Ge", "Ge", "Ge", "Ge", "In", "P", "Al", "P", "In", "P", "In", "P", "Al", "P", "In", "P", "Al", "P", "Al", "P", "In", "P", "Al", "P", "Al", "P", "Al", "P", "Al", "P", "Al", "P", "Al", "P", "Al", "P", "In", "P", "Al", "P", "In", "P", "In", "P", "Al", "P", "In", "P", "Al", "P", "Al", "P", "In", "P", "Al", "P", "Al", "P", "Al", "P", "Al", "P", "Al", "P", "Al", "P", "Al", "P"], "positions_A": [[7.973, 0.03, 1.036], [7.985, 1.538, 2.973], [1.996, 2.958, 3.009], [2.005, 4.381, 1.034], [7.992, 0.139, 4.98], [7.99, 1.552, 6.972], [1.998, 2.96, 7.012], [1.999, 4.355, 5.01], [7.988, 0.129, 8.953], [7.989, 1.528, 10.948], [1.998, 2.941, 11.006], [1.998, 4.368, 9.012], [7.99, 0.129, 12.943], [7.982, 1.545, 14.914], [1.997, 2.944, 14.965], [1.998, 4.39, 12.986], [7.966, 5.749, 0.975], [7.985, 7.204, 2.961], [1.995, 8.622, 2.989], [1.995, 9.918, 0.922], [7.992, 5.77, 4.955], [7.99, 7.185, 6.962], [1.998, 8.6, 6.986], [1.996, 10.019, 4.992], [7.989, 5.783, 8.976], [7.991, 7.205, 10.97], [1.997, 8.618, 10.988], [1.997, 10.019, 8.98], [7.992, 5.8, 12.966], [7.991, 7.053, 15.06], [1.995, 8.482, 14.955], [1.995, 10.003, 13.012], [4.013, 0.025, 0.987], [4.0, 1.54, 2.936], [5.994, 2.968, 2.975], [5.981, 4.294, 0.92], [3.993, 0.137, 4.954], [3.995, 1.547, 6.959], [5.991, 2.962, 6.991], [5.991, 4.361, 4.985], [3.996, 0.128, 8.952], [3.995, 1.524, 10.957], [5.991, 2.943, 11.0], [5.991, 4.366, 8.999], [3.994, 0.127, 12.964], [4.003, 1.544, 14.944], [5.993, 2.95, 14.947], [5.991, 4.402, 12.976], [4.018, 5.756, 1.009], [4.001, 7.218, 2.977], [5.996, 8.621, 3.006], [5.995, 9.885, 0.923], [3.993, 5.773, 4.96], [3.995, 7.185, 6.966], [5.992, 8.602, 6.992], [5.994, 10.028, 5.0], [3.996, 5.784, 8.976], [3.993, 7.206, 10.967], [5.992, 8.616, 11.011], [5.992, 10.015, 8.995], [3.992, 5.802, 12.961], [3.993, 7.063, 15.048], [5.994, 8.479, 14.998], [5.993, 10.006, 13.044], [7.962, 11.254, 16.939], [0.002, 1.485, 18.963], [2.014, 2.762, 18.943], [2.003, 4.174, 17.001], [7.958, 11.154, 20.899], [7.883, 1.403, 22.874], [2.02, 2.763, 22.824], [1.999, 4.266, 20.779], [7.974, 5.515, 17.024], [7.885, 6.853, 18.985], [2.016, 8.254, 18.948], [1.997, 9.749, 16.92], [7.961, 5.524, 20.929], [0.002, 6.927, 22.863], [2.014, 8.282, 22.838], [2.1, 9.768, 20.988], [4.02, 11.26, 16.986], [3.995, 1.398, 19.092], [5.978, 2.755, 18.978], [5.986, 4.147, 17.003], [4.028, 11.168, 20.92], [4.112, 1.314, 22.787], [5.978, 2.764, 22.847], [5.992, 4.154, 20.921], [4.01, 5.513, 16.995], [4.103, 6.818, 18.963], [5.975, 8.255, 18.947], [5.99, 9.661, 17.041], [4.024, 5.519, 20.926], [3.993, 6.903, 22.873], [5.977, 8.266, 22.833], [5.89, 9.654, 20.878], [7.955, 11.174, 24.86], [0.003, 1.492, 26.819], [2.012, 2.794, 26.788], [2.006, 4.232, 24.895], [7.958, 11.169, 28.773], [7.9, 1.368, 30.8], [2.029, 2.772, 30.705], [1.998, 4.25, 28.643], [7.961, 5.519, 24.821], [7.879, 6.847, 26.797], [2.013, 8.251, 26.786], [1.996, 9.686, 24.723], [7.962, 5.512, 28.75], [-0.001, 7.014, 30.631], [2.014, 8.364, 30.676], [2.098, 9.791, 28.794], [4.028, 11.174, 24.859], [3.996, 1.411, 26.904], [5.981, 2.78, 26.788], [5.98, 4.129, 24.802], [4.026, 11.172, 28.745], [4.095, 1.268, 30.666], [5.972, 2.737, 30.684], [5.994, 4.13, 28.752], [4.021, 5.513, 24.823], [4.108, 6.822, 26.793], [5.978, 8.258, 26.765], [5.992, 9.573, 24.814], [4.025, 5.506, 28.758], [3.996, 6.986, 30.66], [5.977, 8.364, 30.635], [5.89, 9.684, 28.655]]}, "run_times": ["r²SCAN+rVV10 relaxation of a strained layer in VASP, 2 runs (4 to 32 atoms): 65 to 1,006 s each on 16 vCPUs (AMD EPYC, Intel Xeon).", "r²SCAN and HSE06 levels of a strained layer in VASP, 2 runs (4 to 32 atoms): 246 to 638 s each on 16 vCPUs (Intel Xeon).", "r²SCAN levels of a strained layer, without and with spin–orbit coupling, in VASP, 2 runs (4 to 32 atoms): 62 to 507 s each on 16 vCPUs (AMD EPYC, Intel Xeon).", "r²SCAN relaxation of the superlattice in VASP (128 atoms): 1,553 s on 60 vCPUs (AMD EPYC)."]}